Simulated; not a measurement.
{"formula": "ScTa2Mn9", "space_group": "R-3m", "property": "relaxed structure and formation energy", "method": {"name": "r²SCAN", "program": "dft", "known_error": "On magnetic metals in our tests, it missed measured formation enthalpies by 0.08 eV per atom and volumes by 2% on average. Its competing phases and elements may have used any of our builds. Put on one zero, their energies agreed within 0.13 meV per atom in nine of ten, but about one magnetic run in fifty ended in another state."}, "notes": ["A learned potential took the relaxation's first steps, and DFT finished it. No distortion of lower symmetry was looked for, except any that an order of spins or orbitals brings, so the crystal may be unstable against one.", "The values with spin–orbit coupling rest on a further run, with no atom moved and the spins started along c. All the others leave it out.", "The hull is built from a list of measured and predicted phases of these elements, in the same method. Most of those were relaxed by a learned potential and then loosely by DFT, which in a few left the potential's cell as it was.", "In our tests the cohesive energies of 22 transition metals missed by 0.4 eV per atom on average, and a compound carries its elements' errors in proportion.", "The states at the Fermi level are averaged over about 0.1 eV.", "A label such as Mn1 counts that element's sites, in the structure's order.", "The formation energy is relative to hcp Sc (ferromagnetic in r²SCAN, unlike the real metal; the moments lower that metal by about 40 meV per Sc atom), bcc Ta and antiferromagnetic δ-Mn (lower in r²SCAN than its usual form).", "Our list of phases has no other structure of this formula, so none was compared.", "r²SCAN can give a metal moments that are too large, or that the real one lacks, and can choose the wrong order.", "r²SCAN's large moments on Mn made several metals' volumes over 5% too large in our tests."], "caution": "Some of these results are doubtful; see the notes after them.", "structure": {"cell": {"a": 5.029, "c": 24.279}, "sites": [["Sc", "3a", 0, 0, 0], ["Ta", "6c", 0, 0, 0.142], ["Mn", "3b", 0, 0, 0.5], ["Mn", "6c", 0, 0, 0.3371], ["Mn", "18h", 0.1617, 0.8383, 0.2465]], "relaxed_in": "r²SCAN", "before_relaxation": {"source": "a calculated one from the Alexandria database", "space_group": "R-3m", "cell": {"a": 4.782, "c": 23.651}, "sites": [["Sc", "3a", 0, 0, 0], ["Ta", "6c", 0, 0, 0.1411], ["Mn", "3b", 0, 0, 0.5], ["Mn", "6c", 0, 0, 0.3376], ["Mn", "18h", 0.1612, 0.8388, 0.2492]]}}, "values": {"formation_energy_eV_per_atom": -0.009, "energy_above_hull_meV_per_atom": 75, "cohesive_energy_eV_per_atom": 4.09, "band_gap_eV": 0.0, "states_at_fermi_level_per_eV_per_atom": 0.64, "unenhanced_sommerfeld_coefficient_mJ_per_K2_per_mol_of_atoms": 1.51, "density_g_per_cm3": 8.44, "volume_Å3_per_atom": 14.77, "magnetic_order": "antiferromagnetic", "kind_of_order_is_decided_in_this_method": true, "net_moment_μB_per_formula_unit": 0.0, "formation_energy_with_spin_orbit_eV_per_atom": -0.011, "band_gap_with_spin_orbit_eV": 0.0, "states_at_fermi_level_with_spin_orbit_per_eV_per_atom": 0.64, "dimensions_of_bonding": 3, "is_polar": false, "nearest_neighbours_Å": {"Mn–Mn": 2.44, "Ta–Mn": 2.85, "Sc–Mn": 2.9}, "neighbours": {"Sc": "18 Mn (6 at 2.90 and 12 at 3.28 Å) and 2 Ta at 3.45 Å", "Ta": "12 Mn (6 at 2.85, 3 at 2.90 and 3 at 2.96 Å), 3 Ta at 3.14 Å and 1 Sc at 3.45 Å", "Mn1": "6 Mn at 2.45 Å and 6 Ta at 2.96 Å [icosahedron]", "Mn2": "9 Mn (3 at 2.51, 3 at 2.61 and 3 at 2.91 Å) and 3 Sc at 2.90 Å", "Mn3": "7 Mn at 2.44 to 2.61 Å, 3 Ta (2 at 2.85 and 1 at 2.90 Å) and 2 Sc at 3.28 Å [icosahedron]"}, "lowest_mixture_of_other_formulas": [{"formula": "Sc6Mn23", "space_group": "Fm-3m", "share_of_atoms": 0.403, "formation_energy_eV_per_atom": -0.098, "structure_is_by_analogy": true}, {"formula": "TaMn", "space_group": "Pm-3m", "share_of_atoms": 0.333, "formation_energy_eV_per_atom": -0.131, "structure_is_by_analogy": true}, {"formula": "Mn", "share_of_atoms": 0.264}], "energy_above_that_mixture_meV_per_atom": 75}, "notes_on_the_results": {"notes": ["In its magnetic order, a distortion strains the crystal by up to 1.2% and shifts atoms by up to 0.09 Å, which is averaged out in the structure that is given."]}, "run_times": {"relaxation_and_ground_state": ["The learned potential PET-OMat, first guess at the structure, which DFT may not use (12 atoms): 8 s on 4 vCPUs (AMD EPYC).", "r²SCAN single point, 20 runs (12 atoms): from 11 s (256 k-points, light settings) to 49 s (256 k-points, spin-polarised, light settings) on 4 vCPUs (AMD EPYC), summing to 8.8 min.", "r²SCAN single point, 51 runs (spin-polarised): from 14 s (12 atoms, 256 k-points, light settings) to 83 s (24 atoms, 128 k-points, light settings) on 16 vCPUs (AMD EPYC), summing to 22 min.", "r²SCAN relaxation, 9 runs (spin-polarised): from 21 s (12 atoms, 256 k-points, 8 steps) to 1.9 min (24 atoms, 128 k-points, 9 steps) on 16 vCPUs (AMD EPYC), summing to 7.0 min.", "r²SCAN single point, 3 runs (12 atoms, spin-polarised): from 47 s (256 k-points, light settings) to 5.7 min (64 k-points) on 4 vCPUs (AMD EPYC), summing to 7.3 min.", "r²SCAN single point (24 atoms, 128 k-points, spin-polarised, light settings): 1.7 min on 16 vCPUs (AMD EPYC).", "r²SCAN single point with band energies (24 atoms, 270 k-points, bands at 180 k-points, spin-polarised): 2.1 min on 16 vCPUs (AMD EPYC).", "r²SCAN single point with density of states (24 atoms, 64 k-points, 512-point k-mesh for the density of states, spin-polarised): 44 s on 16 vCPUs (AMD EPYC).", "r²SCAN+SOC single point with density of states (24 atoms, 64 k-points, 512-point k-mesh for the density of states): 3.2 min on 16 vCPUs (AMD EPYC).", "Together these used 11 vCPU-hours."]}}